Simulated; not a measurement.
{"formula": "CaMo2O7", "space_group": "P2_1", "property": "Seebeck coefficient against doping and temperature", "of": {"carriers": "electrons"}, "method": {"name": "Boltzmann equation at a constant relaxation time, on HSE06's bands with spin–orbit coupling, as our own script fitted them to its levels and r²SCAN's", "program": "The DFT code and BoltzTraP2 26.3.1", "known_error": "In our only tests with gaps over 1 eV in r²SCAN, on three oxides and TiCoSb, whose gaps reach 2.2 eV, it fell short of all 14 measured coefficients, typically by a third."}, "notes": ["BoltzTraP2 interpolated the bands from 40 k-points that symmetry leaves distinct, and misses further points near the edges by about 1 meV.", "Each mass is that of one parabolic band with as many electrons and the same conductivity or Seebeck coefficient.", "The values without an axis are for grains of all orientations side by side. In so low a symmetry the axes are the conductivity's principal ones, which are found anew at each doping and temperature.", "While one sign of carrier conducts, the coefficient depends on how the relaxation time changes with energy, and not on its length. The second set of values has scattering in proportion to the density of states, which in doped crystals missed measurements by more, nearly always falling short, and sometimes had the wrong sign.", "Doping only moves the Fermi level in the static crystal's bands, which is crude at 10²¹ per cm³. Phonon drag and polarons are left out, and whether the crystal can be so doped or so heated isn't calculated.", "The remaining notes are on the crystal's structure and ground state.", "In a wide-gap oxide of Ti, V, Nb, Ta, Mo or W, the gap in r²SCAN is typically 0 to 15% below the measured edge of absorption, by our tests."], "caution": "Some of these results are doubtful; see the notes after them.", "values": {"net_doping_per_cm3": [1e+18, 1e+19, 1e+20, 1e+21], "seebeck_coefficient_microvolt_per_K": {"300 K": [-735, -537, -339, -148], "600 K": [-792, -593, -395, -195], "900 K": [-816, -617, -419, -218]}, "seebeck_coefficient_with_scattering_by_density_of_states_microvolt_per_K": {"300 K": [-673, -475, -279, -100], "600 K": [-762, -564, -366, -172], "900 K": [-800, -602, -403, -205]}, "seebeck_coefficient_by_axis_microvolt_per_K": {"best conducting": {"300 K": [-731, -533, -335, -143], "600 K": [-786, -587, -389, -189], "900 K": [-807, -608, -410, -208]}, "second": {"300 K": [-768, -570, -372, -179], "600 K": [-817, -619, -420, -220], "900 K": [-841, -643, -444, -245]}, "third": {"300 K": [-707, -508, -311, -117], "600 K": [-769, -570, -372, -172], "900 K": [-802, -603, -405, -206]}}, "conductivity_over_relaxation_time_1e18_per_ohm_m_s": {"300 K": [0.0021, 0.021, 0.21, 1.7], "600 K": [0.0011, 0.011, 0.11, 0.99], "900 K": [0.00075, 0.0075, 0.075, 0.68]}, "conductivity_over_relaxation_time_by_axis_1e18_per_ohm_m_s": {"best conducting": {"300 K": [0.0043, 0.043, 0.42, 3.4], "600 K": [0.0022, 0.022, 0.22, 1.9], "900 K": [0.0014, 0.014, 0.14, 1.3]}, "second": {"300 K": [0.0012, 0.012, 0.12, 1.1], "600 K": [0.00082, 0.0082, 0.081, 0.76], "900 K": [0.00062, 0.0062, 0.061, 0.58]}, "third": {"300 K": [0.00085, 0.0085, 0.081, 0.57], "600 K": [0.00036, 0.0036, 0.035, 0.3], "900 K": [0.00022, 0.0022, 0.022, 0.19]}}, "fermi_level_above_the_conduction_band_bottom_eV": {"300 K": [-0.17, -0.11, -0.05, 0.02], "600 K": [-0.4, -0.28, -0.16, -0.03], "900 K": [-0.64, -0.46, -0.28, -0.1]}, "conductivity_mass_in_electron_masses": {"300 K": [13, 13, 14, 17], "600 K": [25, 25, 25, 28], "900 K": [37, 37, 38, 41]}, "seebeck_mass_in_electron_masses": {"300 K": [6.5, 6.5, 6.5, 6.0], "600 K": [5.0, 5.0, 5.0, 4.6], "900 K": [4.0, 4.0, 4.0, 3.7]}, "highest_power_factor_over_relaxation_time_1e10_W_per_m_K2_s": {"300 K": 4.0, "600 K": 3.8, "900 K": 3.3}, "doping_at_that_power_factor_per_cm3": {"300 K": 6e+20, "600 K": 1e+21, "900 K": 1e+21}, "seebeck_coefficient_at_that_power_factor_microvolt_per_K": {"300 K": -192, "600 K": -198, "900 K": -218}, "gap_of_these_bands_eV": 5.08}, "structure": {"cell": {"a": 6.99, "b": 7.333, "c": 7.359, "beta": 100.93}, "sites": [["Ca", "2a", 0.1264, 0, 0.0391], ["Mo", "2a", 0.2429, 0.1082, 0.5648], ["Mo", "2a", 0.3541, 0.5095, 0.0878], ["O", "2a", 0.1019, 0.0457, 0.7267], ["O", "2a", 0.1699, 0.9959, 0.3533], ["O", "2a", 0.1865, 0.6843, 0.012], ["O", "2a", 0.2056, 0.3163, 0.0663], ["O", "2a", 0.2274, 0.3369, 0.5315], ["O", "2a", 0.4765, 0.9905, 0.0546], ["O", "2a", 0.4925, 0.548, 0.3247]], "relaxed_in": "r²SCAN", "starting_structure": "a calculated one from the Alexandria database"}, "ground_state": {"method": "r²SCAN", "program": "dft", "energy_above_hull_meV_per_atom": 98, "magnetic_order": "none"}, "notes_on_the_results": {"notes": ["The electrons are so heavy that they may hop rather than move in bands, which the calculation assumes.", "The bands are r²SCAN's, corrected by a fit to HSE06's own levels at 36 k-points. Near the edges the fit misses a point that is left out of it by about 1 meV, on average.", "The bands have a gap of 5.08 eV, against a gap of 3.99 eV in r²SCAN with spin–orbit coupling.", "Within 0.3 eV of their bottom, the conduction bands have minima at the zone-boundary point k = (0, 0, 0.5) (one valley, in one spin–orbit branch), at the zone-boundary point k = (0, 0, 0.5) (one valley, in one spin–orbit branch, 0.02 eV higher), at the zone-boundary point k = (0, 0.5, 0.5) (one valley, 0.06 eV higher), at a point near k = (0.18, 0, −0.43) (2 valleys, in one spin–orbit branch, 0.18 eV higher) and further off at other points. Here k is in the reciprocal axes of the conventional cell. Valleys with a barrier of under 15 meV between them count as one. Where the coupling parts the spins, a valley that is named for a point may lie beside it.", "The highest power factor is sought among the dopings of 10¹⁷ to 10²¹ per cm³ that give the coefficient the carriers' own sign, and leave the Fermi level within 0.5 eV of the gap. At 900 K it is still rising at one of those limits."]}, "run_times": {"this_property": ["r²SCAN+SOC single point with band energies, 4 runs (20 atoms, 24 k-points): from 17 s (bands at 4 k-points) to 1.9 min (bands at 40 k-points) on 16 vCPUs, summing to 3.3 min.", "Gaussian-process model of a hybrid's correction to the bands, 3 runs: 1 to 2 s each on 4 vCPUs (AMD EPYC), summing to 4 s.", "HSE06+SOC single point with band energies, 3 runs (20 atoms, 12 k-points, light settings): from 95 s (bands at 9 k-points) to 2.1 min (bands at 12 k-points) on 32 vCPUs (AMD EPYC), summing to 5.4 min.", "BoltzTraP2, band interpolation and Boltzmann transport (20 atoms, 44 bands, 40 irreducible k-points): 7 s on 4 vCPUs (AMD EPYC).", "BoltzTraP2, band interpolation and search for valleys (20 atoms, 44 bands, 40 irreducible k-points): 2 s on 4 vCPUs (AMD EPYC).", "Together these used 3.8 vCPU-hours."]}}